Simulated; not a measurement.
{"material": "amorphous Hf₅₈Zr₂₈La₁₄ oxynitride with 44% N", "family": "amorphous high-κ oxides", "design": {"base": "Hf", "second": "La", "second_percent": 14, "third": "Zr", "third_percent": 28, "fourth": null, "fourth_percent": 0, "nitrogen": 44}, "nominal_atomic_percent": {"Hf": 22.46, "La": 5.42, "N": 26.96, "O": 34.31, "Zr": 10.84}, "method": "One cell of this glass, which learned potentials quenched from the melt and DFT then relaxed. One cell's values scatter about the glass's. Springs kept the hot anions from pairing. So fast a quench leaves more disorder than a real glass has, and the composition may really crystallise or unmix. VASP then calculated the cells in r²SCAN+rVV10 at one k-point, without spin. A cell counts as relaxed if no force is over 0.15 eV/Å. A learned potential proposes how the ions follow a strain or a field, and directions in which it slides are pinned. That can leave one cell's modulus a fifth too high. The moduli are Voigt's averages, an upper bound. Neighbours are counted within 1.32 times the cation's usual distance to its three nearest anions, and their means are over the cations. The mean bond length averages each kind of bond's median. The formation energy is from the elements' crystals and molecules, whose runs had their own cutoff and k-meshes, with no correction. The electrons' responses are plain r²SCAN's. The spectrum is of independent electrons on a finer mesh, with the empty bands raised by HSE06's shift. Tauc's line is fitted where α is 30,000 to 200,000 per cm, and no gap is given where it ends well below the cells' lowest transitions. The index is at 633 nm, from ε∞ in a finite field, with that spectrum's dispersion.", "check_against_measurements": {"summary": "Against measurements on dense films and bulk glasses of oxides and oxynitrides, this method's mean error, and its root-mean-square error in a change, were: density 1% low and 5% (45 cases); Young's modulus 18% low and 21% (29 cases); index 1% high and 3% (34 cases); dielectric constant κ 3% low and 37% (76 cases); Tauc gap 13% low and 23% (31 cases, and 1 with no value). Over amorphous materials of all sorts, they were 1% high and 2% for 50 bond lengths, and 1% high and 13% for 53 coordination numbers. No formation energy or thermal conductivity was compared.", "properties": {"density": {"bar": "met", "least_change_taken_as_resolved": "12%"}, "Young's modulus": {"bar": "missed, with an error in a change of 21% (23% among films), against a bar of 11% and 64% for predicting no change", "least_change_taken_as_resolved": "26%"}, "refractive index": {"bar": "missed, with an error in a change of 4.1% among films, against a bar of 3.5% and 19% for predicting no change", "least_change_taken_as_resolved": "7%"}, "dielectric constant κ": {"bar": "missed, with an error in a change of 37% (45% among films), against a bar of 15% and 90% for predicting no change", "least_change_taken_as_resolved": "57%"}, "Tauc gap": {"bar": "missed, with an error in a change of 23%, against a bar of 9% and 39% for predicting no change", "least_change_taken_as_resolved": "26%"}, "mean bond length": {"bar": "missed, with an error in a change of 2.7% among films, against a bar of 2% and 22% for predicting no change", "least_change_taken_as_resolved": "4%"}, "mean coordination number": {"bar": "missed, with an error in a change of 13% (15% among films), against a bar of 10% and 69% for predicting no change", "least_change_taken_as_resolved": "17%"}}}, "atoms_in_the_cell": {"Hf": 23, "La": 5, "N": 27, "O": 35, "Zr": 11}, "density_g_per_cm3": 8.231, "youngs_modulus_gpa": 152.097, "mean_coordination": 5.949, "mean_bond_length_angstrom": 2.199, "formation_energy_ev_per_atom": -2.812, "static_dielectric_constant": 24.399, "refractive_index": 2.456, "tauc_gap_ev": 3.36, "bulk_modulus_gpa": 138.767, "shear_modulus_gpa": 57.73, "electronic_dielectric_constant": 5.664, "hse06_gap_between_levels_at_gamma_ev": 3.584, "failures": [], "structure_from_the_learned_potential": {"cubic_cell_side_angstrom": 11.087, "positions_angstrom": {"Hf": [[7.164, 2.398, 6.657], [9.967, 10.148, 2.879], [5.815, 5.843, 5.122], [6.935, 5.294, 8.128], [10.487, 2.239, 5.046], [6.694, 2.197, 9.818], [2.306, 8.827, 0.971], [10.255, 10.808, 7.831], [5.23, 3.705, 2.013], [7.301, 7.858, 2.913], [5.316, 8.333, 7.521], [4.757, 0.384, 6.301], [1.035, 0.398, 10.762], [10.265, 8.511, 0.074], [8.137, 8.662, 8.648], [10.053, 2.397, 0.96], [4.72, 10.799, 9.408], [7.709, 1.814, 3.552], [4.071, 8.653, 4.658], [8.356, 11.043, 0.212], [4.738, 4.712, 10.356], [1.094, 7.955, 3.916], [2.089, 2.017, 2.088]], "La": [[9.205, 4.941, 3.288], [5.644, 7.743, 11.019], [2.877, 3.408, 4.786], [2.027, 2.504, 8.171], [4.96, 10.98, 1.784]], "N": [[2.611, 4.703, 9.802], [8.605, 1.986, 10.647], [7.791, 3.418, 8.39], [0.989, 9.348, 10.444], [5.281, 2.957, 0.014], [10.893, 3.259, 6.88], [1.363, 7.14, 8.122], [9.297, 10.069, 9.69], [6.786, 5.528, 10.146], [6.501, 1.057, 5.131], [4.825, 5.531, 1.14], [10.334, 0.28, 1.138], [2.254, 4.54, 6.682], [0.969, 2.491, 0.416], [9.047, 9.32, 6.888], [3.905, 9.473, 10.926], [3.946, 9.978, 7.625], [7.098, 7.16, 7.208], [2.997, 1.438, 6.251], [9.095, 7.301, 9.795], [8.502, 9.018, 4.107], [5.721, 1.315, 8.046], [7.643, 6.355, 4.452], [8.156, 6.573, 1.597], [2.995, 8.395, 2.887], [6.26, 9.203, 9.134], [9.757, 5.942, 7.114]], "O": [[5.901, 9.481, 5.748], [4.635, 4.714, 3.83], [8.767, 9.262, 1.327], [2.778, 0.642, 9.653], [2.379, 4.182, 2.003], [7.054, 3.532, 2.705], [4.408, 7.033, 6.104], [0.455, 9.954, 4.15], [9.202, 0.469, 4.309], [0.138, 4.065, 4.378], [10.074, 4.452, 1.127], [3.789, 10.636, 4.53], [0.188, 8.56, 2.023], [2.265, 0.095, 1.374], [1.082, 10.056, 7.535], [2.048, 6.117, 4.094], [8.545, 2.991, 5.163], [11.057, 6.532, 11.037], [9.593, 2.508, 2.904], [10.601, 6.84, 4.685], [2.337, 6.757, 0.893], [7.33, 0.544, 2.069], [0.02, 1.236, 9.064], [5.277, 7.266, 3.623], [0.077, 0.682, 6.152], [1.235, 1.711, 3.847], [6.294, 4.222, 6.227], [8.791, 1.103, 7.267], [6.036, 9.015, 1.827], [3.999, 7.519, 8.879], [6.298, 0.337, 10.7], [2.217, 8.673, 5.478], [10.658, 4.373, 9.621], [4.947, 4.982, 8.291], [4.072, 2.095, 2.621]], "Zr": [[8.856, 7.345, 5.825], [0.369, 5.183, 6.017], [1.775, 10.807, 5.622], [2.253, 8.911, 8.741], [9.772, 2.864, 8.526], [7.874, 10.373, 5.488], [8.692, 5.633, 11.076], [3.45, 6.248, 2.577], [1.254, 4.833, 0.294], [10.737, 6.309, 8.86], [3.003, 5.83, 8.045]]}}, "structure_relaxed_by_dft": {"cubic_cell_side_angstrom": 11.079, "positions_angstrom": {"Hf": [[7.181, 2.418, 6.632], [9.953, 10.147, 2.89], [5.834, 5.881, 5.146], [7.001, 5.303, 8.106], [10.489, 2.223, 5.029], [6.687, 2.187, 9.801], [2.286, 8.836, 0.983], [10.239, 10.797, 7.804], [5.258, 3.707, 2.034], [7.308, 7.866, 2.919], [5.289, 8.333, 7.512], [4.758, 0.407, 6.271], [1.016, 0.389, 10.722], [10.237, 8.494, 0.115], [8.123, 8.651, 8.655], [10.044, 2.365, 0.972], [4.715, 10.808, 9.384], [7.72, 1.816, 3.537], [4.052, 8.65, 4.657], [8.312, 11.016, 0.206], [4.771, 4.711, 10.342], [1.084, 7.945, 3.922], [2.089, 1.99, 2.077]], "La": [[9.22, 4.93, 3.305], [5.576, 7.762, 11.023], [2.817, 3.493, 4.722], [2.033, 2.474, 8.143], [4.931, 10.965, 1.812]], "N": [[2.639, 4.677, 9.779], [8.608, 1.958, 10.621], [7.797, 3.389, 8.381], [0.971, 9.312, 10.432], [5.31, 2.965, 0.022], [10.876, 3.227, 6.883], [1.348, 7.112, 8.082], [9.293, 10.041, 9.693], [6.799, 5.547, 10.119], [6.498, 1.081, 5.11], [4.841, 5.52, 1.136], [10.318, 0.259, 1.142], [2.23, 4.534, 6.685], [0.967, 2.468, 0.402], [9.037, 9.307, 6.888], [3.894, 9.499, 10.936], [3.932, 9.98, 7.6], [7.067, 7.175, 7.156], [2.993, 1.464, 6.214], [9.087, 7.301, 9.811], [8.502, 9.03, 4.117], [5.711, 1.305, 8.032], [7.656, 6.37, 4.434], [8.2, 6.599, 1.615], [2.982, 8.383, 2.885], [6.24, 9.191, 9.142], [9.66, 5.901, 7.19]], "O": [[5.894, 9.496, 5.754], [4.665, 4.721, 3.824], [8.729, 9.262, 1.346], [2.749, 0.615, 9.63], [2.36, 4.169, 2.016], [7.101, 3.542, 2.675], [4.375, 7.033, 6.112], [0.463, 9.953, 4.131], [9.208, 0.475, 4.297], [0.171, 4.065, 4.415], [10.034, 4.418, 1.128], [3.803, 10.631, 4.491], [0.176, 8.53, 2.039], [2.234, 0.08, 1.373], [1.058, 10.03, 7.511], [2.064, 6.114, 4.076], [8.549, 2.994, 5.146], [11.042, 6.496, 11.053], [9.62, 2.504, 2.922], [10.609, 6.817, 4.742], [2.38, 6.779, 0.851], [7.319, 0.543, 2.066], [0.002, 1.216, 9.061], [5.271, 7.273, 3.637], [0.082, 0.677, 6.153], [1.236, 1.69, 3.845], [6.34, 4.253, 6.224], [8.762, 1.058, 7.205], [6.018, 9.01, 1.835], [3.973, 7.525, 8.878], [6.289, 0.339, 10.684], [2.203, 8.677, 5.469], [10.706, 4.352, 9.617], [4.986, 5.022, 8.272], [4.074, 2.1, 2.596]], "Zr": [[8.855, 7.349, 5.836], [0.329, 5.154, 6.089], [1.765, 10.812, 5.586], [2.229, 8.902, 8.72], [9.773, 2.868, 8.567], [7.869, 10.384, 5.505], [8.688, 5.628, 0.023], [3.453, 6.255, 2.563], [1.278, 4.806, 0.27], [10.731, 6.313, 8.889], [3.023, 5.82, 8.028]]}}, "run_times": ["melt and quench on the learned potential PET-MAD-S 1.6 (with VASP's single points, to correct its pressure), 6 runs (101 to 103 atoms): 7,022 to 10,870 s each on 4 vCPUs (AMD EPYC).", "r²SCAN+rVV10 relaxation in VASP, 6 runs (101 to 103 atoms): 782 to 4,512 s each on 16 vCPUs (AMD EPYC).", "r²SCAN response to a field in VASP, 4 runs (101 to 103 atoms): 3,654 to 5,945 s each on 16 vCPUs (AMD EPYC).", "r²SCAN+rVV10 force constants in VASP, 4 runs (101 to 103 atoms): 813 to 1,852 s each on 16 vCPUs (AMD EPYC, Intel Xeon).", "r²SCAN+rVV10 elastic constants in VASP, 6 runs (101 to 103 atoms): 1,206 to 2,744 s each on 16 vCPUs (AMD EPYC, Intel Xeon).", "HSE06 levels in VASP, 4 runs (101 to 103 atoms): 379 to 656 s each on 16 vCPUs (AMD EPYC).", "r²SCAN optical spectrum in VASP, 4 runs (101 to 103 atoms): 1,246 to 1,779 s each on 16 vCPUs (AMD EPYC).", "r²SCAN response to a field in VASP (again, by damped steps, as the Born charges had missed their sum rule) (101 atoms): 3,484 s on 16 vCPUs (Intel Xeon)."]}